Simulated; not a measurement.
{"formula": "SrPdO(AsO4)", "space_group": "C2/c", "property": "band gap and magnetic moments under pressure", "method": {"name": "r²SCAN, from cells of slightly less and more volume with the shape and atoms relaxed, at 0 K", "program": "dft", "known_error": "In our tests of r²SCAN on nine mostly stiff crystals without moments, the gap's dE/d ln V was on average 1.0 eV from the measured one and its dE/dP 7 meV per GPa, though a soft crystal's error per GPa can be many times that, and those tests say nothing of a magnet's slopes."}, "notes": ["The remaining notes are on the crystal's structure and ground state.", "r²SCAN can choose the wrong magnetic order, or give one to a crystal that really has none."], "caution": "Some of these results are doubtful; see the notes after them.", "structure": {"cell": {"a": 7.273, "b": 9.362, "c": 6.825, "beta": 103.35}, "sites": [["Sr", "4e", 0, 0.3621, 0.25], ["Pd", "4a", 0, 0, 0], ["As", "4e", 0, 0.7132, 0.25], ["O", "4e", 0, 0.0867, 0.25], ["O", "8f", 0.1273, 0.3931, 0.9282], ["O", "8f", 0.1362, 0.1792, 0.636]], "relaxed_in": "r²SCAN", "starting_structure": "a calculated one from the Alexandria database"}, "values": {"gap_slope_with_pressure_meV_per_GPa": null, "gap_slope_with_log_volume_eV": null, "least_direct_gap_slope_with_log_volume_eV": null, "log_moment_slope_with_log_volume": 0.11, "hydrostatic_bulk_modulus_GPa": 59.1}, "ground_state": {"method": "r²SCAN", "program": "dft", "energy_above_hull_meV_per_atom": 71, "band_gap_eV": 0.06, "magnetic_order": "antiferromagnetic"}, "notes_on_the_results": {"notes": ["With 1% less and more volume (steps of 0.01 in ln V), and the shape and atoms relaxed, in the same magnetic order, the pressure changes by +0.60 and −0.58 GPa, which is a bulk modulus of 59.1 GPa. Each 1% of volume changes a by 0.52%, b by 0.20% and c by 0.11%, and the angles too.", "The r²SCAN gap falls under 0.05 eV, which counts as none, when squeezed, so no slope is given. From the squeezed cell to the stretched one, the conduction bands begin 0.025, 0.056 and 0.080 eV above the top of the valence bands.", "The integral of the spin density's size, which is 0.06 μB per atom, changes by −0.23% when squeezed and by −0.01% when stretched, so d ln m/d ln V is 0.11.", "Its elastic constants didn't settle whether the structure is mechanically stable, and these results are for it with its symmetry kept.", "The remaining notes are on the crystal's structure and ground state.", "In r²SCAN, a gap as narrow as this crystal's is often half the real one, or less."]}, "run_times": {"this_property": ["r²SCAN relaxation in a fixed cell, 9 runs (16 atoms, 432 k-points, spin-polarised): from 72 s (2 steps) to 3.0 min (5 steps) on 16 vCPUs (AMD EPYC), summing to 16 min.", "r²SCAN single point with band energies, 3 runs (16 atoms, 432 k-points, spin-polarised): from 76 s to 83 s (both of those: bands at 539 k-points) on 16 vCPUs (AMD EPYC), summing to 4.0 min.", "Together these used 5.3 vCPU-hours."]}}